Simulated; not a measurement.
{"formula": "RbSrAlF6", "space_group": "Imma", "property": "spin–orbit splittings at the band edges", "method": {"name": "r²SCAN with spin–orbit coupling", "program": "dft", "known_error": "In our tests on 11 semiconductors with no atom heavier than tellurium, r²SCAN's split-off energies were typically 5% under the measured ones (in Carrier and Wei, arXiv:cond-mat/0403409), while its gaps are usually too narrow, and its spin splittings have had only one test against measurement (Sakano et al., arXiv:1205.3005)."}, "notes": ["The bands, and so the gap, were made self-consistent with spin–orbit coupling, with no atom moved.", "The crystal has an inversion, which with time reversal keeps every level twofold, so no band's spins are split.", "Coordinates of k are in the reciprocal axes of the conventional cell.", "The remaining notes are on the crystal's structure and ground state.", "The gap of a halide in r²SCAN is typically 25 to 35% too narrow, by our tests."], "values": {"r²SCAN_gap_without_the_coupling_eV": 7.61, "r²SCAN_gap_with_the_coupling_eV": 7.6, "valence_top_at": "zone-boundary point k = (0, 0, 1)", "conduction_bottom_at": "Γ", "valence_spin_splitting_meV": 0, "valence_spin_splitting_coefficient_α_eV_Å": 0, "conduction_spin_splitting_meV": 0, "conduction_spin_splitting_coefficient_α_eV_Å": 0}, "structure": {"cell": {"a": 7.222, "b": 7.956, "c": 9.888}, "sites": [["Rb", "4e", 0, 0.25, 0.5932], ["Sr", "4a", 0, 0, 0], ["Al", "4c", 0.25, 0.25, 0.25], ["F", "4e", 0, 0.25, 0.2013], ["F", "4e", 0, 0.25, 0.8735], ["F", "16j", 0.2167, 0.0916, 0.3754]], "relaxed_in": "r²SCAN", "starting_structure": "a calculated one from the Alexandria database"}, "ground_state": {"method": "r²SCAN", "program": "dft", "energy_above_hull_meV_per_atom": 24, "magnetic_order": "none"}, "notes_on_the_results": {"notes": ["Without the coupling, neither edge is a threefold level that lies clear of the other bands, so no split-off energy is given."]}, "run_times": {"this_property": ["r²SCAN+SOC single point with band energies (18 atoms, 45 k-points, with a search for the band edges over many further k-points): 26 s on 16 vCPUs (Intel Xeon)."]}}